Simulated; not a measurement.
{"formula": "HfTe", "space_group": "I4_1md", "property": "plasma frequency and Fermi velocity", "method": {"name": "r²SCAN", "program": "The DFT code and BoltzTraP2 26.3.1", "known_error": "In our tests on 28 metals, its plasma frequencies missed the measured ones by 13% in the median and were mostly too high, most of all in the magnets Fe and FeSn, at 1.7 and 2.6 times the measured."}, "notes": ["BoltzTraP2 interpolated the bands from 10283 irreducible k-points. The sums over the Fermi surface are at 300 K, without spin–orbit coupling. The plasma frequency is Drude's, unscreened. All electrons are taken to have one mean free path λ, which isn't calculated. Correlations that make electrons heavier are left out."], "caution": "Some of these results are doubtful; see the notes after them.", "structure": {"cell": {"a": 3.791, "c": 13.076}, "sites": [["Hf", "4a", 0, 0, 0], ["Te", "4a", 0, 0, 0.4168]], "relaxed_in": "r²SCAN", "starting_structure": "a calculated one from the Alexandria database"}, "values": {"plasma_frequency_eV": 0.75, "rms_fermi_velocity_1e5_m_per_s": 3.47, "resistivity_times_mean_free_path_1e-16_ohm_m2": 338, "lowest_plasma_frequency_eV": 0.48, "highest_plasma_frequency_eV": 0.85, "resistivity_times_mean_free_path_along_best_axis_1e-16_ohm_m2": 272, "resistivity_times_mean_free_path_along_worst_axis_1e-16_ohm_m2": 660}, "ground_state": {"method": "r²SCAN", "program": "dft", "energy_above_hull_meV_per_atom": 66, "magnetic_order": "none"}, "notes_on_the_results": {"notes": ["The plasma frequency is 0.85 eV in the ab plane and 0.48 along c, with a root mean square of 0.75. On their own k-mesh, these sums have 0.042 states per eV and atom at the Fermi level.", "The resistivity times λ is 272 × 10⁻¹⁶ Ω m² in the ab plane and 660 along c, with a harmonic mean of 338.", "In this method it has few carriers, whose number rests on a slight overlap of the bands, so these figures are only rough.", "The remaining notes are on the crystal's structure and ground state.", "Another structure of this formula, one from Alexandria in space group P4/nmm, lies 38 meV per atom below the crystal.", "The ground state's bands, in r²SCAN, touch or overlap only slightly, and that functional can close a real gap."]}, "run_times": {"this_property": ["r²SCAN single point with band energies, 8 runs (4 atoms, 512 k-points): from 17 s (bands at 87 k-points) to 48 s (bands at 525 k-points) on 4 vCPUs, summing to 4.0 min.", "r²SCAN single point with band energies, 6 runs (4 atoms, 512 k-points): from 26 s (bands at 1,781 k-points) to 57 s (bands at 3,427 k-points) on 16 vCPUs (Intel Xeon), summing to 4.0 min.", "BoltzTraP2, band interpolation and Boltzmann transport, 4 runs (4 atoms, 3 bands): from 4 s (87 irreducible k-points) to 13 s (1,368 irreducible k-points) on 4 vCPUs (AMD EPYC), summing to 27 s.", "BoltzTraP2, band interpolation and Boltzmann transport, 2 runs (4 atoms, 3 bands): 48 s (3,562 irreducible k-points) and 7.8 min (10,283 irreducible k-points) on 32 vCPUs.", "Together these used 5.9 vCPU-hours."]}}